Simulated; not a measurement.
{"formula": "PrZnGa", "space_group": "P6_3/mmc", "property": "Raman spectrum", "method": {"name": "harmonic modes at Γ, from force constants by perturbation theory in r²SCAN", "program": "Our DFT code, with our own scripts for the modes and their symmetries", "known_error": "In our tests on 8 metals, half of 23 measured Raman lines were met within 2.1%, but three were 13 to 15% off; none of those crystals had an imaginary mode at Γ."}, "notes": ["The lines' areas aren't calculated.", "The k-points can move a metal's low modes far: in our tests a denser mesh raised one by half in one metal, and made a large imaginary one real in another.", "Our tests of these vibrations against measurement had no crystal with a partly filled 4f shell in the core.", "The remaining notes are on the crystal's structure and ground state.", "A real form can lie above another if it is made at high pressure or temperature. DFT can also misrank two forms, as r²SCAN puts rutile above anatase, and hcp Co above bcc.", "Pr is calculated as trivalent, with its 4f electrons held in the core, so their moment and levels are left out. Its PAW file is pslibrary's, regenerated with an added f projector that was set by agreement with VASP."], "caution": "Some of these results are doubtful; see the notes after them.", "values": {"lines_allowed_by_symmetry": 2, "strongest_line_cm-1": null, "strongest_line_percent_of_area": null, "strongest_line_efficiency_1e-9_per_cm_per_sr": null, "total_efficiency_1e-9_per_cm_per_sr": null, "lines": [{"frequency_cm-1": 97, "symmetry": "E2g", "kinetic_energy_and_motion": "Zn 52%, Ga 48%"}, {"frequency_cm-1": 199, "symmetry": "E2g", "kinetic_energy_and_motion": "Ga 52%, Zn 48%"}], "optical_modes_by_where_symmetry_allows_them": {"Raman": "2E2g", "infrared": "2A2u + 2E1u", "neither Raman nor infrared": "2B1g + B2u + E2u"}}, "structure": {"cell": {"a": 4.451, "c": 7.843}, "sites": [["Pr", "2a", 0, 0, 0], ["Zn", "2c", "1/3", "2/3", 0.25], ["Ga", "2d", "1/3", "2/3", 0.75]], "relaxed_in": "r²SCAN", "starting_structure": "a calculated one from the Materials Project"}, "ground_state": {"method": "r²SCAN", "program": "our DFT code", "energy_above_hull_meV_per_atom": 17, "magnetic_order_without_4f_moments": "none"}, "notes_on_the_results": {"notes": ["In r²SCAN the crystal has no gap, so any laser would be in resonance.", "An imaginary frequency means that in r²SCAN the crystal would distort along that vibration. Moving the atoms along the vibration at 99i cm⁻¹ would lower the space group to P6_3mc.", "An imaginary mode, A2u at 99i cm⁻¹, isn't Raman-active, and so isn't among the lines.", "Its harmonic spectrum, by frozen waves, has a mode of 97i cm⁻¹ at Γ, so the crystal may distort at 0 K, and all of this is for the undistorted structure.", "The remaining notes are on the crystal's structure and ground state.", "The crystal lies 17 meV per atom above another structure of this formula, one built by analogy with a form of ErZnGa, in space group P6_3mc."]}, "run_times": {"this_property": ["Our DFT code, r²SCAN DFPT Γ-point phonons with their ground state (6 atoms, 847 k-points): 3.1 min on 16 vCPUs (Intel Xeon)."]}}